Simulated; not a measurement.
{"formula": "Rb2BiNpS4", "space_group": "P2/m", "property": "magnetic ground state among collinear orders", "method": {"name": "r²SCAN+rVV10", "program": "dft", "known_error": "On compounds of Ce, Yb and the actinides in our tests, it told rightly whether a magnet has a net moment or is an antiferromagnet in 29 of 41, and gave moments to 30 of 43 that have no magnetic order."}, "notes": ["The moments are spins alone, and a site's is that within a sphere whose radius is about 0.4 of its atom's shortest bond.", "The values with spin–orbit coupling rest on a further run, with no atom moved and the spins started along c. All the others leave it out. A small change in an actinide's spin doesn't show that the coupling matters little.", "A partly filled 5f shell has several states in r²SCAN, and a calculation can end in one that is up to 0.1 eV per atom above the lowest, with another gap and another ranking of the magnetic orders.", "The moments on neptunium are the spins alone, without the orbital moment, which opposes the spin and is usually as large or larger. The real moments on neptunium, and their order, may be quite different, or they may vanish.", "r²SCAN puts the filled 5f levels of neptunium too high and the empty ones too low, so the real gap may be much wider than r²SCAN's.", "The ground state's two gaps alone don't show whether spin–orbit coupling has inverted the bands.", "With spin–orbit coupling a gap in r²SCAN+rVV10 is usually too narrow, unless the bands are inverted, so it needn't be nearer the real one than the gap without."], "caution": "Some of these results are doubtful; see the notes after them.", "values": {"magnetic_order": "antiferromagnetic", "kind_of_order_is_decided_in_this_method": true, "net_moment_μB_per_formula_unit": 0.0, "site_moments_μB": {"Np": [3.67, -3.67]}, "with_spin_orbit": {"sizes_of_spin_moments_μB": {"Np": 3.51}}, "without_it_on_the_same_k_points": {"sizes_of_spin_moments_μB": {"Np": 3.67}}, "list_of_orders": [{"order": "the ground state's order (spins opposed in none of the Np–Np pairs at 4.16 Å, all at 7.21 Å and none at 7.98 Å)", "energy_meV_per_magnetic_atom": -2.4}, {"order": "spins opposed in none of the Np–Np pairs at 4.16 Å, all at 7.21 Å and all at 7.98 Å", "energy_meV_per_magnetic_atom": -2.4}, {"order": "spins opposed in none of the Np–Np pairs at 4.16 Å, none at 7.21 Å and all at 7.98 Å", "energy_meV_per_magnetic_atom": -0.3}, {"order": "parallel spins", "energy_meV_per_magnetic_atom": 0}, {"order": "spins opposed in all of the Np–Np pairs at 4.16 Å, all at 7.21 Å and none at 7.98 Å", "energy_meV_per_magnetic_atom": 9.4}]}, "structure": {"cell": {"a": 7.211, "b": 4.16, "c": 7.981, "beta": 107.41}, "sites": [["Rb", "1a", 0, 0, 0], ["Rb", "1e", 0.5, 0.5, 0], ["Bi", "1f", 0, 0.5, 0.5], ["Np", "1g", 0.5, 0, 0.5], ["S", "2m", 0.2357, 0, 0.701], ["S", "2n", 0.269, 0.5, 0.3003]], "relaxed_in": "r²SCAN+rVV10", "starting_structure": "a calculated one from the Alexandria database"}, "ground_state": {"method": "r²SCAN+rVV10", "program": "dft", "energy_above_hull_meV_per_atom": 0}, "notes_on_the_results": {"notes": ["By their coarse meshes of k-points, the list's energies can be several meV off.", "Spins are parallel out to 4.16 Å, and opposed in all of the Np–Np pairs at 7.21 Å and in none at 7.98 Å. The spins form alternating (100) layers, 6.9 Å apart.", "This is the lowest state found from nine collinear starts. The list's distances and energies, per Np, are from rougher runs with fewer k-points, on the structure relaxed from parallel spins. With the full k-points, and relaxed only where that promised a gain, this state lies 1.2 meV per Np below parallel spins. Relaxing this order promised next to no gain, so its structure is the one to which the parallel start relaxed. The list leaves out further states, from +4.5 up."]}}